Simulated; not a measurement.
{"material": "amorphous SiO₂/largely crystalline HfO₂ with an oxide layer of 75% Ba and 25% V", "family": "dipole layers between amorphous silica and largely crystalline hafnia", "design": {"dopant": "V", "codopant": "Ba", "share": 75}, "added_cations_1e14_per_cm2": {"Ba": 5.44, "V": 1.81}, "method": "Learned potentials made this structure. NEP89 quenched the two films, and PET-MAD relaxed them, and then, with every mass set to 25 u, melted the middle of the stack at 5000 K, held it at 3200 K for 4.5 ps, cooled it to 1400 K in 9 ps and then to 100 K, and relaxed it. r²SCAN at 500 eV (PAW, Γ point, dipole correction) then relaxed it for up to 12 steps, towards 0.12 eV/Å. Atoms tagged 0 stayed where the potentials put them, and those tagged 2 moved as one body. The undoped stacks' and crystalline oxides' values were calculated beforehand in the DFT code, with the same PAW files. A threshold shift is the vacuum step of a blank, which is the same stack with a layer of HfO₂, less this stack's.", "check_against_measurements": "This method missed its check: for six elements, differences between mean shifts were 0.32 V off, where 0.25 was allowed and predicting no change gives 0.44. That supports a large change's direction, and not its size. The other quantities are unchecked. No measured shift was compared for Ba. No measured shift was compared for V.", "limits": "There is no silicon channel, gate metal or fixed charge, and the layer was put at the interface by hand. The potentials have no explicit long-range electrostatics. PET-MAD's energies favour large dipoles more than r²SCAN's do, so it probably exaggerates differences between layers. The slab's free faces can set its gap. The melt's height is fixed by an assumed volume for each oxide, which the added thickness mostly repeats.", "note": "This is one small glass. Its step scatters from glass to glass by 0.6 to 1.2 V, depending on the layer, so only the mean of many is a prediction. A state's shares are as the DFT code divides it among the atoms, and another division would give other shares.", "zero_of_the_shifts": "The blank only adds HfO₂ to HfO₂, which should shift nothing, yet its vacuum step lies 0.26 ± 0.05 V from that of the stack with no layer, for an unknown cause. So the zero of these shifts is unsure by about that much, and those from the blank were mostly more negative than the measured ones.", "threshold_shift_of_all_cells_V": {"mean": -1.229, "standard_error": 0.091, "cells": 128, "mean_from_the_stack_with_no_layer": -0.965}, "r2SCAN": {"vacuum_step_hafnia_less_silica_eV": -0.273, "slab_gap_eV": 2.722, "highest_filled_state_shares": {"O": 0.95, "Si": 0.0, "Hf": 0.05, "V": 0.0, "Ba": 0.0}, "lowest_empty_state_shares": {"O": 0.26, "Si": 0.01, "Hf": 0.02, "V": 0.71, "Ba": 0.01}, "threshold_shift_V": -0.734, "largest_force_left_eV_per_angstrom": 0.787, "dopants": {"Ba": {"effective_coordination_number": 5.52, "oxygen_bond_angstrom": 2.715, "share_of_its_oxygens_on_Si": 0.31, "share_of_its_oxygens_on_Hf": 0.73}, "V": {"effective_coordination_number": 3.89, "oxygen_bond_angstrom": 1.72, "share_of_its_oxygens_on_Si": 0.12, "share_of_its_oxygens_on_Hf": 0.62}}, "Si_O_Si_bridges": 44, "oxygens_on_one_Si": 8, "O_O_bonds": 0}, "structure_from_the_learned_potentials": {"cell_angstrom": [10.5, 10.5, 30.0], "elements": "O Si O Si O O O O O O Si O Si O O O O Si O Si O O O Si O O Si O O O O Si Si Si O O Si O Si O O O O O O O Si Si Si O Si O Si Si O Si O O O O Si O Si Si O O O O O O Si O O Hf O O Hf Hf Hf Hf O Hf O O Hf O Hf Hf Hf Hf O Hf O O O Hf O O Hf Hf O O O O O O O O O O O Hf Hf O O O O O Hf O Hf Hf O Hf Hf O O O Hf O O O O O O O Hf O O O O O O O O V O Ba Ba Ba O O O O Ba V O Ba O Ba O O O", "tags": "0111001110100100101001000110011000001110001100011101000001111011111110112112122221121222211112211221122221221212112122212112111222211211111212111111111111111111111", "positions_angstrom": [[3.092, 1.121, 7.718], [8.657, 10.02, 10.936], [5.4, 5.905, 9.771], [5.9, 9.118, 11.106], [2.183, 6.984, 5.927], [3.866, 6.94, 7.967], [1.541, 2.217, 9.623], [9.018, 8.689, 9.978], [2.737, 1.173, 11.976], [9.058, 6.115, 8.636], [2.833, 10.232, 11.242], [5.565, 9.463, 7.56], [1.804, 0.98, 8.683], [0.081, 6.699, 10.658], [3.583, 2.873, 5.904], [0.832, 9.074, 6.565], [9.604, 3.026, 10.581], [8.568, 6.41, 7.126], [2.208, 10.284, 9.73], [7.041, 9.083, 8.121], [3.903, 4.361, 8.201], [9.893, 10.249, 11.948], [1.005, 6.893, 8.238], [4.42, 4.039, 6.687], [9.868, 6.897, 6.236], [6.041, 5.079, 12.1], [5.895, 3.471, 11.894], [9.535, 0.22, 5.557], [8.294, 2.97, 8.187], [1.508, 3.514, 11.754], [4.455, 9.844, 11.181], [8.001, 0.454, 6.09], [0.483, 0.132, 6.292], [3.167, 1.306, 6.113], [6.786, 10.088, 5.352], [8.024, 4.979, 6.503], [0.47, 9.388, 12.965], [1.904, 9.211, 12.096], [2.919, 2.758, 12.322], [7.524, 7.674, 7.368], [7.779, 2.079, 5.911], [0.487, 0.898, 7.739], [6.517, 8.853, 9.635], [7.857, 6.495, 10.894], [7.997, 10.326, 7.619], [5.934, 3.531, 6.893], [3.774, 6.914, 6.323], [8.25, 2.479, 9.81], [1.352, 1.568, 19.889], [10.333, 7.975, 13.353], [7.532, 3.424, 6.835], [0.693, 10.349, 14.223], [3.947, 5.738, 9.074], [5.308, 9.598, 5.963], [4.627, 8.132, 5.611], [0.841, 7.464, 6.714], [4.285, 0.281, 5.545], [6.919, 2.986, 10.665], [5.713, 7.65, 11.798], [8.374, 0.854, 10.034], [0.686, 3.334, 10.344], [4.343, 5.45, 5.859], [1.165, 6.094, 9.602], [6.255, 6.285, 11.086], [2.834, 3.024, 13.892], [0.758, 4.571, 9.342], [0.932, 0.095, 19.373], [2.721, 6.02, 10.104], [6.214, 2.914, 13.377], [1.712, 0.873, 5.48], [9.111, 7.032, 10.024], [10.274, 1.57, 16.602], [3.83, 3.118, 22.641], [3.869, 6.849, 20.239], [6.177, 9.242, 18.12], [9.031, 8.365, 24.596], [0.599, 6.885, 20.656], [10.328, 3.114, 24.224], [2.416, 8.366, 23.123], [5.08, 3.114, 24.226], [6.551, 10.114, 22.834], [3.465, 10.01, 20.229], [2.553, 1.304, 20.961], [9.08, 6.613, 22.638], [6.621, 9.996, 20.051], [9.03, 1.367, 24.596], [10.327, 6.613, 24.224], [10.329, 10.113, 24.225], [7.664, 1.364, 23.12], [5.521, 5.812, 17.339], [1.783, 2.728, 18.894], [9.488, 3.65, 20.618], [9.49, 6.432, 19.391], [9.08, 10.113, 22.638], [3.782, 8.367, 24.599], [4.082, 8.62, 16.86], [8.468, 10.15, 18.992], [3.781, 4.871, 24.6], [2.415, 4.867, 23.124], [2.23, 4.671, 18.663], [7.405, 6.142, 17.992], [0.972, 4.864, 24.646], [3.781, 1.367, 24.598], [9.031, 4.866, 24.597], [1.302, 6.616, 22.835], [9.044, 3.558, 18.704], [9.081, 3.114, 22.637], [6.224, 8.363, 24.644], [9.702, 7.062, 16.187], [6.553, 3.114, 22.835], [3.286, 9.804, 18.288], [5.079, 10.113, 24.225], [9.463, 5.626, 17.449], [2.446, 8.244, 21.033], [6.223, 1.364, 24.647], [3.984, 4.367, 17.72], [1.302, 3.114, 22.837], [1.302, 10.116, 22.836], [7.666, 4.864, 23.12], [6.83, 1.449, 17.408], [2.414, 1.366, 23.124], [7.525, 6.535, 20.035], [7.537, 8.343, 20.946], [7.664, 8.365, 23.121], [9.609, 10.386, 20.541], [0.489, 4.807, 20.815], [7.754, 1.07, 21.014], [3.83, 10.115, 22.64], [5.078, 6.613, 24.224], [6.551, 6.614, 22.833], [3.831, 6.617, 22.64], [7.804, 4.773, 21.017], [6.08, 4.382, 15.787], [0.973, 8.364, 24.648], [5.064, 0.725, 20.034], [10.269, 8.591, 20.848], [8.661, 2.406, 17.074], [4.156, 7.082, 18.205], [10.457, 1.857, 20.715], [0.973, 1.364, 24.648], [4.962, 8.647, 20.455], [6.223, 4.863, 24.646], [3.152, 4.958, 20.605], [1.874, 6.652, 19.178], [7.93, 9.746, 15.964], [7.322, 3.759, 14.664], [8.037, 2.227, 15.018], [5.182, 3.229, 20.413], [1.338, 6.41, 14.791], [4.303, 2.367, 15.868], [5.646, 5.858, 19.826], [7.245, 9.78, 11.81], [2.472, 8.25, 15.916], [0.878, 4.985, 17.227], [0.309, 9.557, 16.881], [6.643, 10.304, 16.844], [4.312, 3.196, 11.556], [0.037, 2.162, 14.061], [5.431, 7.224, 15.991], [7.869, 7.565, 14.4], [8.669, 4.239, 16.215], [5.166, 10.266, 15.922], [8.228, 4.783, 13.764]]}, "structure_after_r2SCAN": {"cell_angstrom": [10.5, 10.5, 30.0], "elements": "O Si O Si O O O O O O Si O Si O O O O Si O Si O O O Si O O Si O O O O Si Si Si O O Si O Si O O O O O O O Si Si Si O Si O Si Si O Si O O O O Si O Si Si O O O O O O Si O O Hf O O Hf Hf Hf Hf O Hf O O Hf O Hf Hf Hf Hf O Hf O O O Hf O O Hf Hf O O O O O O O O O O O Hf Hf O O O O O Hf O Hf Hf O Hf Hf O O O Hf O O O O O O O Hf O O O O O O O O V O Ba Ba Ba O O O O Ba V O Ba O Ba O O O", "tags": "0111001110100100101001000110011000001110001100011101000001111011111110112112122221121222211112211221122221221212112122212112111222211211111212111111111111111111111", "positions_angstrom": [[3.092, 1.121, 7.718], [8.742, 9.976, 10.925], [5.408, 5.887, 9.76], [5.969, 9.068, 11.098], [2.183, 6.984, 5.927], [3.866, 6.94, 7.967], [1.556, 2.206, 9.621], [9.035, 8.65, 9.928], [2.78, 1.108, 11.874], [9.058, 6.115, 8.636], [2.922, 10.166, 11.141], [5.565, 9.463, 7.56], [1.804, 0.98, 8.683], [0.078, 6.66, 10.652], [3.583, 2.873, 5.904], [0.832, 9.074, 6.565], [9.649, 3.022, 10.545], [8.568, 6.41, 7.126], [2.238, 10.243, 9.651], [7.041, 9.083, 8.121], [3.903, 4.361, 8.201], [10.026, 10.092, 11.884], [1.005, 6.893, 8.238], [4.42, 4.039, 6.687], [9.868, 6.897, 6.236], [6.057, 4.977, 12.061], [5.92, 3.371, 11.737], [9.535, 0.22, 5.557], [8.294, 2.97, 8.187], [1.598, 3.498, 11.734], [4.547, 9.836, 11.105], [8.001, 0.454, 6.09], [0.483, 0.132, 6.292], [3.167, 1.306, 6.113], [6.786, 10.088, 5.352], [8.024, 4.979, 6.503], [0.664, 9.226, 12.84], [2.055, 9.048, 11.909], [3.034, 2.682, 12.211], [7.524, 7.674, 7.368], [7.779, 2.079, 5.911], [0.487, 0.898, 7.739], [6.536, 8.767, 9.612], [7.873, 6.449, 10.912], [7.997, 10.326, 7.619], [5.934, 3.531, 6.893], [3.774, 6.914, 6.323], [8.313, 2.447, 9.78], [2.192, 0.701, 19.254], [10.591, 7.806, 13.272], [7.532, 3.424, 6.835], [1.036, 10.187, 14.048], [3.947, 5.738, 9.074], [5.308, 9.598, 5.963], [4.627, 8.132, 5.611], [0.841, 7.464, 6.714], [4.285, 0.281, 5.545], [6.948, 2.971, 10.514], [5.74, 7.6, 11.793], [8.474, 0.829, 10.035], [0.727, 3.335, 10.348], [4.343, 5.45, 5.859], [1.177, 6.095, 9.6], [6.261, 6.228, 11.088], [3.073, 2.931, 13.777], [0.81, 4.565, 9.333], [1.688, -0.768, 18.8], [2.732, 6.038, 10.113], [6.223, 2.59, 13.097], [1.712, 0.873, 5.48], [9.112, 7.006, 10.022], [10.514, 1.013, 16.407], [4.674, 2.396, 22.127], [4.436, 6.053, 19.847], [6.889, 8.568, 17.591], [9.875, 7.643, 24.082], [1.038, 5.958, 20.249], [11.172, 2.392, 23.71], [3.26, 7.644, 22.609], [5.924, 2.392, 23.711], [7.395, 9.392, 22.319], [4.391, 9.252, 19.782], [3.376, 0.537, 20.378], [9.924, 5.891, 22.124], [7.469, 9.204, 19.517], [9.875, 0.645, 24.081], [11.172, 5.891, 23.709], [11.173, 9.391, 23.71], [8.509, 0.642, 22.606], [5.948, 5.152, 17.033], [2.668, 1.79, 18.181], [9.85, 2.497, 20.024], [9.993, 5.818, 18.924], [9.924, 9.391, 22.124], [4.626, 7.645, 24.085], [4.528, 7.939, 16.42], [9.276, 9.36, 18.529], [4.625, 4.149, 24.086], [3.259, 4.145, 22.61], [2.513, 3.864, 18.311], [7.898, 5.509, 17.539], [1.816, 4.142, 24.132], [4.625, 0.645, 24.084], [9.875, 4.144, 24.082], [2.147, 5.894, 22.321], [8.958, 2.777, 18.282], [9.926, 2.392, 22.123], [7.068, 7.641, 24.13], [10.159, 6.337, 15.751], [7.397, 2.392, 22.321], [4.172, 9.356, 17.825], [5.923, 9.391, 23.711], [9.908, 4.932, 17.002], [3.33, 7.615, 20.54], [7.068, 0.642, 24.132], [4.388, 3.79, 17.458], [2.146, 2.392, 22.322], [2.146, 9.394, 22.322], [8.51, 4.142, 22.606], [7.008, 0.773, 16.927], [3.259, 0.643, 22.61], [8.056, 5.799, 19.589], [8.41, 7.627, 20.473], [8.509, 7.643, 22.606], [10.486, 9.588, 20.038], [0.86, 3.732, 19.742], [8.752, 0.544, 20.46], [4.674, 9.393, 22.126], [5.923, 5.891, 23.71], [7.396, 5.892, 22.319], [4.675, 5.895, 22.126], [8.534, 4.085, 20.54], [6.496, 3.622, 15.628], [1.817, 7.642, 24.134], [6.002, -0.023, 19.74], [11.17, 7.812, 20.455], [8.819, 1.757, 16.602], [4.643, 6.511, 17.846], [11.336, 1.066, 20.101], [1.817, 0.641, 24.134], [5.856, 7.827, 19.912], [7.068, 4.141, 24.132], [3.558, 4.252, 20.397], [2.409, 5.848, 18.846], [8.404, 9.282, 15.42], [7.548, 3.162, 14.281], [8.275, 1.627, 14.485], [5.793, 2.471, 19.865], [1.757, 5.961, 14.244], [4.421, 1.66, 15.835], [6.182, 5.045, 19.341], [7.318, 9.736, 11.756], [2.862, 7.675, 15.548], [1.306, 4.19, 16.789], [0.566, 8.966, 16.376], [7.024, 9.652, 16.274], [4.343, 3.149, 11.335], [0.424, 2.05, 14.06], [5.84, 6.502, 15.59], [8.186, 6.92, 14.164], [9.166, 3.555, 15.73], [5.592, 9.463, 15.329], [8.403, 4.253, 13.384]]}, "run_times": ["melt and quench of 2 cells with the learned potential PET-MAD, 64 runs (163 atoms): 2,195 to 5,053 s each on 4 vCPUs (AMD EPYC, Intel Xeon).", "r²SCAN relaxation, 128 runs (163 atoms): 127 to 901 s each on 16 vCPUs (AMD EPYC, Intel Xeon).", "HSE06 single point, 4 runs (163 atoms): 440 to 866 s each on 16 vCPUs (AMD EPYC, Intel Xeon)."]}